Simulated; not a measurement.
{"film": "amorphous SiO₂ of ordinary density, built by bond switching", "guest": "Cs", "charge": "+1", "method": "Plane-wave PAW DFT in our DFT code, at Γ, in fixed periodic cells with one added atom of the guest. Many starts were proposed by a learned potential, and r²SCAN found every structure here, with a cutoff of 330 eV, coarse grids and a held total spin. Energies are single points at those structures, with a free spin and the program's search for lower electronic states, in r²SCAN, r²SCAN+rVV10 and PBEsol at 570 eV, and in HSE06 and DD-PBE0 at 510 eV. (The cutoffs are smooth, and the program's warnings quote their upper ends, 10% higher.) Another method may prefer another site, spin or path than r²SCAN's. DD-PBE0 is PBE0 with 1/ε∞ of exact exchange, here 0.47. A full shell with a wide gap was tested for a magnetic state only in r²SCAN. There is no spin–orbit coupling, and no thermal or zero-point term. A cell's highest filled and lowest empty Kohn–Sham levels are given where they lie at the guest, shifted for its images, which can put them outside the gap.", "cells": "The film is modelled by 5 periodic cells, with no surface, which were chosen from 12 for a low energy and a wide gap. Each was built from chosen groups, with no dangling bond, by Wooten, Winer and Weaire's bond switching on our own rough springs, at a chosen 2.2 g/cm³, so its chemistry is assumed, and a deposited film has more defects. The learned potential PET-MAD-S 1.6 then relaxed each, with or without a brief anneal, and kept whichever of 50 or more local disturbances lowered it, and r²SCAN+rVV10 relaxed it to zero stress. This record uses 2 of them.", "check_against_measurements": "This film and charge haven't been checked. In the method's main check, which it missed, singly charged ions' barriers in SiO₂ and As₂Se₃ were about a quarter too low. Six looser comparisons were from 56% too low to 31% too high, and four disputed or doubtful measurements were missed by factors of 2 to 9.", "known_errors": "Cells' barriers scatter by a median 21% of their mean. A missed chain leaves a barrier too high, and a missed site too low. Searched twice as hard from another seed, 11 barriers under 2.8 eV moved by a mean of 7% (37% at worst). Higher ones are usually too high: 11 moved by a mean of 12% (39% at worst), mostly downwards. The RPA, at r²SCAN's structures, differed from 113 full shells' barriers by a mean of 4%, and VASP's r²SCAN from 14 barriers by 1%. In cells four times as large, 9 barriers at charge +1 moved by a mean of 1.4%, and 3 other saddles weren't found again. Real films have rarer and deeper traps, and other defects, than a few small cells do.", "film_alone": {"atoms_in_a_cell": {"Si": 36, "O": 72}, "density_g_per_cm3": 2.27, "r²SCAN_permittivity_at_Γ_as_a_median_of_three_cells": {"static": 3.81, "optical": 2.13}, "gap_at_Γ_eV": {"r²SCAN": 6.45, "r²SCAN+rVV10": 6.32, "PBEsol": 5.72, "HSE06": 7.55, "DD-PBE0": 10.63}}, "definitions": "A cell's barrier is the highest top on the lowest chain of hops found that takes the guest from its lowest site to a site at least 10 Å away, and counts from the lowest site. The search, in r²SCAN, pulled the guest from the low sites in many directions, ran elastic bands between some of them, converged the saddles that mattered, and relaxed to both sides of each. The other methods were run only at the first site and r²SCAN's one or two highest tops, so they can miss their own highest. It's that atom's own barrier, with no field and no other defect. The charge is the whole cell's, and the barrier has no correction for its images. The film's strain energy is that of its atoms as they stand, with the guest taken away, over the untouched film. Its lasting change compares the last site with the first, each emptied and relaxed. Two of the film's atoms count as bonded up to 0.33 Å over their covalent radii's sum, unless both are Si, Ge, B or P and they share two or more N, O or C neighbours. A bond is listed as broken or made only if their distance also changes by over 0.5 Å, and a metal's contacts with metals, Si or Ge aren't listed.", "this_charge's_mean_energy_over_the_stablest_at_mid-gap_eV": {"r²SCAN": 0.0, "HSE06": 0.0}, "mean_barrier_eV": {"r²SCAN": 2.01, "r²SCAN+rVV10": 1.95, "PBEsol": 1.73, "HSE06": 2.07, "DD-PBE0": 1.99}, "methods_spread_percent_of_r²SCAN's": 17, "methods_agree_on_the_cells'_order": true, "rates": {"about": "log₁₀ of the rate a second of such a move, from each method's mean barrier, with an assumed prefactor of 10¹³ a second, no field, and the film and the charge unchanged. An error of 0.2 eV is 1.5 powers of ten at 400 °C.", "100 °C": {"r²SCAN": -14.1, "r²SCAN+rVV10": -13.3, "PBEsol": -10.4, "HSE06": -15.0, "DD-PBE0": -13.9, "r²SCAN's_slowest_and_fastest_cells": [-24.5, -3.8]}, "400 °C": {"r²SCAN": -2.0, "r²SCAN+rVV10": -1.6, "PBEsol": 0.0, "HSE06": -2.5, "DD-PBE0": -1.9, "r²SCAN's_slowest_and_fastest_cells": [-7.8, 3.7]}}, "by_cell": {"cell 1": {"search": "185 pulls and 0 bands met 6 sites and 4 converged saddles, in 4,275 force calls, of which the last 3,645 gained little or nothing.", "barrier_eV": {"r²SCAN": 1.24, "r²SCAN+rVV10": 1.2, "PBEsol": 1.05, "HSE06": 1.27, "DD-PBE0": 1.17}, "r²SCAN": {"lowest_site": {"film's_bonds_changed": "none", "neighbours_Å": "O 3.23, O 3.26, O 3.27, O 3.29, O 3.35, O 3.52", "guest's_Bader_charge_e": 0.94, "cell's_moment_μB": 0, "film's_strain_energy_eV": 0.17, "atoms_within_3.6_Å_of_the_guest_xyz": "O 1.99 -1.69 1.89; O 1.00 -2.48 -1.86; O -2.43 2.17 -0.27; O -1.14 1.89 -2.44; O -2.17 -0.57 -2.48; O -0.19 -1.15 3.32"}, "highest_top": {"distance_from_the_lowest_site_Å": 4.8, "film's_bonds_changed_since_then": "none", "neighbours_Å": "O 2.78, O 2.83, O 2.88, O 2.91, O 3.00, O 3.13, O 3.19", "guest's_Bader_charge_e": 0.9, "cell's_moment_μB": 0, "film's_strain_energy_eV": 0.51, "atoms_within_3.6_Å_of_the_guest_xyz": "O 0.55 -2.65 -0.62; O -1.72 1.93 -1.14; O 2.63 -1.02 -0.60; O -2.37 0.95 1.40; O 0.92 2.30 1.68; O 2.60 0.28 1.73; O -2.09 -2.37 -0.38; Si -2.39 2.22 0.34; Si 2.17 -2.56 -0.87; Si 3.48 -0.02 0.38; Si -0.90 -3.25 -1.08"}, "hops": [{"top_eV": 0.82, "neighbours_at_the_top_Å": "O 2.87, O 2.93, O 2.96, O 2.99, O 3.30, O 3.40", "next_site_eV": 0.18, "neighbours_there_Å": "O 2.98, O 3.07, O 3.13, O 3.25, O 3.31, O 3.34, O 3.44, O 3.58", "guest_moves_Å": 5.8, "film's_largest_move_Å": 0.2}, {"top_eV": 1.24, "neighbours_at_the_top_Å": "O 2.78, O 2.83, O 2.88, O 2.91, O 3.00, O 3.13, O 3.19", "next_site_eV": 0.33, "neighbours_there_Å": "O 2.97, O 3.00, O 3.14, O 3.21, O 3.32, O 3.36, O 3.63", "guest_moves_Å": 8.7, "film's_largest_move_Å": 0.2, "lesser_sites_passed": 1}, {"top_eV": 0.65, "neighbours_at_the_top_Å": "O 2.83, O 2.92, O 2.94, O 3.14, O 3.31, O 3.36, O 3.36, O 3.43", "next_site_eV": 0.18, "neighbours_there_Å": "O 2.98, O 3.07, O 3.13, O 3.25, O 3.31, O 3.34, O 3.44, O 3.58", "guest_moves_Å": 4.0, "film's_largest_move_Å": 0.2}], "film's_bonds_changed_at_the_end": "none", "lasting_change_in_the_film_eV": 0.0}}, "cell 2": {"search": "168 pulls and 3 bands met 11 sites and 6 converged saddles, in 5,018 force calls, until nothing was left to try.", "barrier_eV": {"r²SCAN": 2.77, "r²SCAN+rVV10": 2.69, "PBEsol": 2.4, "HSE06": 2.86, "DD-PBE0": 2.82}, "r²SCAN": {"lowest_site": {"film's_bonds_changed": "none", "neighbours_Å": "O 3.23, O 3.23, O 3.24, O 3.38, O 3.70", "guest's_Bader_charge_e": 0.95, "cell's_moment_μB": 0, "film's_strain_energy_eV": 0.17, "atoms_within_3.6_Å_of_the_guest_xyz": "O -2.51 1.87 0.77; O -0.18 -1.47 2.87; O 2.50 -1.68 -1.20; O -0.85 -2.45 -2.17"}, "highest_top": {"distance_from_the_lowest_site_Å": 3.5, "film's_bonds_changed_since_then": "none", "neighbours_Å": "O 2.64, O 2.77, O 2.85, O 2.88, O 2.90, O 2.91, O 3.35, O 3.39", "guest's_Bader_charge_e": 0.88, "cell's_moment_μB": 0, "film's_strain_energy_eV": 1.26, "atoms_within_3.6_Å_of_the_guest_xyz": "O -0.10 2.29 1.32; O -0.68 -2.69 0.04; O 1.63 -0.90 -2.15; O 0.71 0.16 2.79; O -0.83 -1.42 -2.39; O 0.06 1.12 -2.68; Si 0.33 -0.46 -3.03; Si -0.24 1.51 2.72; O -1.21 -1.59 2.68; O -0.46 3.18 -1.03; Si -1.02 -2.83 -1.55; O 1.00 -2.52 2.04; O -1.77 0.97 2.72; Si 0.36 -1.44 3.06"}, "hops": [{"top_eV": 2.77, "neighbours_at_the_top_Å": "O 2.64, O 2.77, O 2.85, O 2.88, O 2.90, O 2.91, O 3.35, O 3.39", "next_site_eV": 0.57, "neighbours_there_Å": "O 2.85, O 2.86, O 3.17, O 3.28, O 3.31, O 3.37, O 3.38, O 3.41, O 3.57", "guest_moves_Å": 6.9, "film's_largest_move_Å": 0.2}, {"top_eV": 1.29, "neighbours_at_the_top_Å": "O 2.79, O 2.87, O 2.91, O 3.01, O 3.01, O 3.03, O 3.29, O 3.41", "next_site_eV": 0.78, "neighbours_there_Å": "O 2.90, O 3.01, O 3.04, O 3.04, O 3.08, O 3.10, O 3.22, O 3.30, O 3.31, O 3.42, O 3.49, O 3.52", "guest_moves_Å": 4.0, "film's_largest_move_Å": 0.2}, {"top_eV": 1.65, "neighbours_at_the_top_Å": "O 2.79, O 2.81, O 2.82, O 2.82, O 2.97, O 3.07, O 3.48, O 3.48, O 3.62", "next_site_eV": 1.02, "neighbours_there_Å": "O 2.84, O 2.85, O 2.87, O 3.01, O 3.04, O 3.06, O 3.40, O 3.44, O 3.50, O 3.51, O 3.54, O 3.58, O 3.59", "guest_moves_Å": 3.5, "film's_largest_move_Å": 0.2}], "film's_bonds_changed_at_the_end": "none", "lasting_change_in_the_film_eV": 0.0}}}, "run_times": ["further relaxations at one charge, in r²SCAN at the searches' cutoff, in our DFT code, 2 runs (109 atoms): 50 to 55 s each on one H100.", "a stretch of the search for hops, in r²SCAN at the searches' cutoff, in our DFT code, 3 runs (109 atoms): 56 to 410 s each on one H100.", "single points in r²SCAN, with the search for lower states, in our DFT code, 4 runs (108 to 109 atoms): 140 to 402 s each on 8 vCPUs (AMD EPYC 9755).", "single points in r²SCAN, then r²SCAN+rVV10, then PBEsol, with the search for lower states, in our DFT code, 4 runs (109 atoms): 72 to 109 s each on 8 vCPUs (AMD EPYC 9755).", "single points in HSE06, then DD-PBE0, with the search for lower states, in our DFT code, 4 runs (109 atoms): 14 to 24 s each on one H100.", "relaxations of the film with the guest taken out, in r²SCAN at the searches' cutoff, in our DFT code, 2 runs (108 atoms): 72 to 77 s each on 4 vCPUs (AMD EPYC 9755)."]}